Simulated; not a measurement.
{"material": "perovskite SrZrO₃ with 1 Bi for Sr and 1 K for Sr in 8 formula units, in the lowest arrangement found, stress-free", "wanted": "its permittivity, soft modes and gap, as a capacitor's dielectric", "series": ["perovskite SrMO₃ with 1 Bi for Sr and 1 K for Sr in 8 formula units, in the lowest arrangement found, stress-free: M changes", "perovskite AZrO₃ with 1 Bi for A and 1 K for A in 8 formula units, in the lowest arrangement found, stress-free: A changes", "perovskite SrZrO₃ with 1 M for Sr and 1 K for Sr in 8 formula units, in the lowest arrangement found, stress-free: M changes", "perovskite SrZrO₃ with 1 Bi for Sr and 1 M for Sr in 8 formula units, in the lowest arrangement found, stress-free: M changes", "perovskite SrZrO₃ with 1 Bi for Sr in 8 formula units, made neutral, in the lowest arrangement found, stress-free: what makes it neutral changes"], "method": "Plane-wave PAW DFT in VASP 6.6.1 (a patched build, r10), at 0 K and without spin, in a neutral periodic cell, Sr₆BiKZr₈O₂₄. It has a cutoff of 600 eV, mostly the GW potentials, a correction for Pulay stress, and 8 k-points, moved a quarter of a step off Γ. The learned potential PET-MAD relaxed all 3 distinct arrangements of the added and missing atoms. It then searched for distortions from 40 shaken starts, and PBEsol relaxed its lowest 3 minima and went on from the lowest. Each functional relaxed the atoms and the lattice itself, and went on downhill wherever a vibration at Γ was unstable, alone or with a strain, whose stiffness was taken from the learned potential. So only distortions with this cell's period were tried. Force constants are by central differences: along all 117 directions in PBEsol, and along the soft and polar ones (22 in r²SCAN+rVV10 and 27 in the LDA) in the others, with PBEsol's between the rest. Optical permittivities and Born charges are by perturbation theory, which VASP doesn't have for meta-GGAs. So each permittivity that is labelled r²SCAN+rVV10 has that functional's structure and forces, but PBEsol's optical part and Born charges on that structure. For fields of 1 MV/cm, the atoms are relaxed at fixed strain under the field's forces on their zero-field Born charges, with the symmetry that the field leaves. Gaps are on a finer mesh through Γ. A hybrid's is for the r²SCAN+rVV10 structure, as PBEsol's gap there plus the hybrid's change from it on a coarse mesh. The dielectric-dependent hybrid is PBE0 with its share of exact exchange set to 1 over PBEsol's mean optical permittivity there.", "definitions": "Permittivities are relative and at fixed strain, for one domain with classical ions at 0 K, and have no part from moving walls, hopping defects or carriers. a, b and c are the conventional axes of the ideal perovskite structure, as this cell deforms them. Where it shears them, values along a, b and c are along the three perpendicular directions that lie nearest to them. A mean is a third of the trace. A numerical range is for every force constant being 0.1 eV/Å² stiffer or softer, and a permittivity is given as over a value where a direction that carries a dipole is too flat to resolve. The permittivity between two fields is the change in electric displacement over the change in field, each applied to the relaxed cell. An axis's soft mode is the lowest transverse vibration that gives at least a tenth of the ions' permittivity along it, or else the one that gives most. Where several give about a tenth, a slight change in the forces can change which that is. A negative frequency is an imaginary one. A polar distortion is one that allows a polarisation which the ions on their ideal sites wouldn't, and may be only a dopant's off-centring. Shifts are from the nearest ideal sites, less the anions' mean shift. Their polarisation has no part from the electrons, and includes that of the atoms that move around a dopant or vacancy, which isn't ferroelectricity. Space groups hold within 0.012 Å, and coordinations are Hoppe's effective ones. A cell's framework is the bonds of the cations on Zr's sites, up to 1.3 times each one's mean length. The cell counts as its phase while it keeps most of the ideal framework's bonds, gains few others, and keeps roughly its shape, so it may be tilted, distorted, or rebuilt around a dopant.", "known_errors": ["Against measurements, where the first method is judged by marks that were set beforehand. In these checks alone, a cell with any polar distortion counts as having a 1/ε of 0, since none of the measured crystals is ferroelectric.", "1/ε of zirconates, hafnates, scandates and like perovskites at room temperature, in r²SCAN+rVV10, PBEsol and the LDA: 22 values are off by a mean 10%, 13% and 11%, or with signs −2.5%, −8% and −2.3% (mark 20%). That passes.", "1/ε between undoped oxides or their axes, in r²SCAN+rVV10, PBEsol and the LDA: 20 changes are off by 23%, 24% and 26% of their mean size (mark 50%); the sign is right in 20, 20 and 20 of 20 (mark 80%). That passes. Scored again afterwards, with each polar cell's own permittivity: 20 changes are off by 24%, 26% and 26% of their mean size; the sign is right in 20, 19 and 20 of 20.", "1/ε with doping or alloying, in rutile, perovskites and MgO, where Al in rutile has only a sign, in r²SCAN+rVV10, PBEsol and the LDA: 7 changes are off by 132%, 122% and 136% of their mean size (mark 50%); the sign is right in 8, 5 and 7 of 10 (mark 80%). That misses. Scored again afterwards, with each polar cell's own permittivity: 7 changes are off by 62%, 72% and 63% of their mean size; the sign is right in 8, 6 and 7 of 10.", "The permittivity in a field has no check against measurements for such oxides.", "Undoped oxides' soft modes at room temperature, in r²SCAN+rVV10, PBEsol and the LDA: 11 values are off by a mean 17%, 27% and 15%, or with signs −14%, −27% and −9% (mark 15%). That misses.", "Undoped oxides' lattice constants at room temperature, in r²SCAN+rVV10, PBEsol and the LDA: 12 values are off by a mean 0.2%, 0.3% and 1.2%, or with signs −0.2%, −0.3% and −1.2% (mark 0.5%). That passes.", "Undoped oxides' optical permittivity, which for the first method is PBEsol's on its structure, in r²SCAN+rVV10, PBEsol and the LDA: 7 values are off by a mean 15%, 16% and 15%, or with signs 15%, 16% and 15% (mark 10%). That misses.", "Undoped oxides' gaps, mostly optical ones, in HSE06, the dielectric-dependent hybrid, r²SCAN+rVV10, PBEsol and the LDA: 18 values are off by a mean 8%, 6%, 29%, 42% and 40%, or with signs −2.6%, 3.0%, −29%, −42% and −40% (mark 10%); 11 changes are off by 38%, 20%, 38%, 48% and 43% of their mean size (mark 50%); the sign is right in 10, 11, 10, 9 and 10 of 11 (mark 80%). That passes.", "A ferroelectric cell's permittivity is that of one frozen domain. So a dopant or strain that makes it more polar can lower it here, and yet raise it at room temperature, by bringing the Curie point nearer. No such permittivity has a check against measurements.", "A finer k-mesh moved a soft mode's force constant by up to 0.1 eV/Å² in rutile, anatase and SrTiO₃, which is about 3% of a permittivity of 100, and 30% of one of 1,000. Equivalent axes can differ by as much. Four cases were repeated whole on finer meshes, which moved their gaps by under 1%.", "In the first 63 repeats in Quantum ESPRESSO, with other potentials, PBEsol's 1/ε differed by a median 3%. Soft crystals differed more: KTaO₃'s permittivity was about 330 here and 2,500 there, and BaO's 109 and 75.", "A doped cell is one arrangement, and not an average over them. So the arrangement, and the cell's shape, can decide the sign of a change, and of a trend with the share.", "The learned potential slightly favours polar forms. Of the first 135 cells that were searched again from another seed, two ended lower, by 1 and 4 meV per formula unit. "], "doubts": ["Some of these results are doubtful; see the notes after them."], "static_permittivity_along_a_b_c": {"r²SCAN+rVV10": [41.1, 40.1, 40.4], "PBEsol": [61.9, 45.9, 50.3], "LDA": [49.8, 39.8, 41.2]}, "mean_static_permittivity": {"r²SCAN+rVV10": 40.5, "PBEsol": 52.7, "LDA": 43.6}, "principal_static_permittivities": {"r²SCAN+rVV10": [39.1, 40.3, 42.1], "PBEsol": [43.3, 43.6, 71.0], "LDA": [39.7, 41.2, 49.8]}, "optical_permittivity_along_a_b_c": {"PBEsol on the r²SCAN+rVV10 structure": [4.81, 4.85, 4.86], "PBEsol": [4.84, 4.87, 4.87], "LDA": [4.87, 4.88, 4.88]}, "along a (the most polarisable axis in PBEsol)": {"static_permittivity's_numerical_range": {"r²SCAN+rVV10": [39.3, 43.2], "PBEsol": [55.1, 73.4], "LDA": [45.8, 55.7]}, "permittivity_between_fields_of_±1_MV_per_cm": {"r²SCAN+rVV10": 41.4, "PBEsol": 118, "LDA": 69.9}, "polarisation_gained_in_each_field_uC_per_cm2": {"r²SCAN+rVV10": [3.7, 3.45], "PBEsol": [16.29, 4.51], "LDA": [6.1, 6.1]}, "energy_stored_in_each_field_J_per_cm3": {"r²SCAN+rVV10": [1.88, 1.71], "PBEsol": [2.46, 2.16], "LDA": [3.63, 3.63]}}, "soft_mode_along_a_b_c_per_cm": {"r²SCAN+rVV10": [61, 53, 213], "PBEsol": [37, 37, 37], "LDA": [42, 61, 55]}, "its_share_of_the_ions'_permittivity": {"r²SCAN+rVV10": [0.14, 0.15, 0.15], "PBEsol": [0.36, 0.11, 0.17], "LDA": [0.3, 0.14, 0.22]}, "the_cell's_lowest_and_highest_optical_vibration_per_cm": {"PBEsol": [37, 778]}, "gap_eV": {"r²SCAN+rVV10": 4.07, "PBEsol": 3.56, "LDA": 3.58, "HSE06": 5.05, "dielectric-dependent hybrid": 5.42}, "dielectric-dependent_hybrid's_share_of_exact_exchange": 0.207, "space_group": {"r²SCAN+rVV10": "P1, with a polar distortion", "PBEsol": "P1, with a polar distortion", "LDA": "Pm, with a polar distortion"}, "a_b_c_A": {"r²SCAN+rVV10": [4.106, 4.109, 4.095], "PBEsol": [4.089, 4.098, 4.086], "LDA": [4.044, 4.064, 4.055]}, "angles_deg": {"r²SCAN+rVV10": [89.4, 90.1, 90.0], "PBEsol": [89.3, 90.0, 90.0], "LDA": [89.3, 90.0, 90.0]}, "volume_per_formula_unit_A3": {"r²SCAN+rVV10": 69.08, "PBEsol": 68.48, "LDA": 66.64}, "mean_polar_shift_of_Zr_along_a_b_c_A": {"r²SCAN+rVV10": [-0.026, 0.019, 0.024], "PBEsol": [-0.018, 0.022, 0.019], "LDA": [0.0, 0.023, 0.007]}, "polarisation_of_the_ions'_shifts_by_formal_charges_uC_per_cm2": {"r²SCAN+rVV10": 9.0, "PBEsol": 7.9, "LDA": 5.8}, "mean_angle_at_the_anions_that_join_octahedra_deg": {"r²SCAN+rVV10": 155.8, "PBEsol": 155.1, "LDA": 154.0}, "what_explains_them_in_r²SCAN+rVV10": {"by_element": {"Sr": {"mean_bond_A": 2.67, "shortest_bond_A": 2.49, "coordination": 7.9, "largest_shift_A": 0.25, "mean_PBEsol_born_charge_along_a_b_c_e": [2.51, 2.59, 2.48]}, "Bi": {"mean_bond_A": 2.415, "shortest_bond_A": 2.318, "coordination": 5.7, "largest_shift_A": 0.47, "mean_PBEsol_born_charge_along_a_b_c_e": [4.25, 4.14, 4.58]}, "K": {"mean_bond_A": 2.856, "shortest_bond_A": 2.626, "coordination": 9.0, "largest_shift_A": 0.08, "mean_PBEsol_born_charge_along_a_b_c_e": [1.19, 1.14, 1.26]}, "Zr": {"mean_bond_A": 2.097, "shortest_bond_A": 2.031, "coordination": 6.0, "largest_shift_A": 0.12, "mean_PBEsol_born_charge_along_a_b_c_e": [5.86, 5.92, 5.93]}, "O": {"largest_shift_A": 0.56, "mean_PBEsol_born_charge_along_a_b_c_e": [-2.81, -2.84, -2.84]}}, "framework's_bonds": {"ideal": 48, "lost": 0, "new": 0}, "valence_edge": {"over_the_mean_potential_at_the_oxygen_cores_eV": 121.79, "elements'_shares": {"O": 0.88, "Bi": 0.08}}, "conduction_edge": {"over_the_mean_potential_at_the_oxygen_cores_eV": 125.86, "elements'_shares": {"Zr": 0.84, "Sr": 0.08, "O": 0.06}}}, "changes": {"from": "perovskite SrZrO₃, stress-free", "1000 over the mean static permittivity": {"r²SCAN+rVV10": -4.4, "PBEsol": -7.8, "LDA": -7.5, "methods_agree_on_the_sign": "yes"}, "the permittivity between fields of ±1 MV/cm along the most polarisable axis": {"r²SCAN+rVV10": 5.5, "PBEsol": 78.6, "LDA": 34.8, "methods_agree_on_the_sign": "yes"}, "the gap, in eV": {"r²SCAN+rVV10": -0.23, "PBEsol": -0.2, "LDA": -0.22, "HSE06": -0.3, "dielectric-dependent hybrid": -0.35, "methods_agree_on_the_sign": "yes"}}, "r²SCAN+rVV10_structure": {"cell_A": [[8.212, -0.002, -0.006], [-0.002, 8.217, 0.041], [-0.006, 0.041, 8.19]], "fractional_positions": {"Sr": "0.0025 0.0107 0.0202; 0.0076 0.5208 0.0183; 0.0028 0.5125 0.5125; 0.4900 0.9871 0.9894; 0.4956 0.9832 0.4907; 0.4952 0.4879 0.4736", "Bi": "0.9707 0.0293 0.5342", "K": "0.4937 0.4938 0.9950", "Zr": "0.2473 0.2492 0.2502; 0.2526 0.2527 0.7507; 0.2484 0.7515 0.2532; 0.2511 0.7520 0.7481; 0.7494 0.2503 0.2469; 0.7458 0.2581 0.7565; 0.7492 0.7476 0.2523; 0.7477 0.7458 0.7509", "O": "0.2786 0.2105 0.9987; 0.9982 0.2734 0.1989; 0.2143 0.9994 0.2833; 0.2110 0.2843 0.5001; 0.9998 0.1944 0.7688; 0.2880 0.0023 0.7181; 0.2129 0.7822 0.9988; 0.9992 0.7088 0.2739; 0.2741 0.4997 0.2276; 0.2919 0.7141 0.5009; 0.9999 0.7915 0.6951; 0.2027 0.5019 0.7769; 0.7204 0.1929 0.9983; 0.5009 0.2214 0.2925; 0.7897 0.9973 0.3051; 0.8008 0.2778 0.5009; 0.5032 0.2860 0.7107; 0.7360 0.0014 0.6888; 0.7871 0.7887 0.9992; 0.5009 0.7958 0.2269; 0.7230 0.4969 0.2238; 0.7133 0.7031 0.5015; 0.5027 0.7442 0.7844; 0.8020 0.4995 0.7839"}}, "notes_on_the_results": {"doubts": ["The functionals end in different space groups, which adds to their differences.", "In PBEsol a field of 1 MV/cm seems to switch the cell to another polarisation or form, which may even lie slightly lower, so the permittivity between the fields includes that jump, and may not be reversible.", "In r²SCAN+rVV10, PBEsol and the LDA the cell is polar, so its permittivity may be a frozen ferroelectric's, and far from that at room temperature."]}, "run_times": ["a search with the learned potential PET-MAD (40 atoms): 166 s on 16 vCPUs (Intel Xeon).", "PBEsol relaxation in VASP, 4 runs (40 atoms): 266 to 730 s each on 32 vCPUs (AMD EPYC).", "PBEsol forces on displaced atoms in VASP, 13 runs (40 atoms): 1,366 to 2,488 s each on 32 vCPUs (AMD EPYC, Intel Xeon).", "r²SCAN+rVV10 relaxation in VASP, 3 runs (40 atoms): 1,031 to 1,718 s each on 32 vCPUs (AMD EPYC, Intel Xeon).", "PBEsol permittivity and Born charges by perturbation theory in VASP, 2 runs (40 atoms): 2,905 to 3,752 s each on 32 vCPUs (Intel Xeon).", "r²SCAN+rVV10 forces on displaced atoms in VASP, 8 runs (40 atoms): 966 to 1,892 s each on 32 vCPUs (AMD EPYC, Intel Xeon).", "r²SCAN+rVV10 relaxation under constant forces in VASP, 5 runs (40 atoms): 514 to 2,072 s each on 32 vCPUs (AMD EPYC, Intel Xeon).", "r²SCAN+rVV10 levels on a fine mesh in VASP (40 atoms): 978 s on 32 vCPUs (Intel Xeon).", "PBEsol relaxation under constant forces in VASP, 3 runs (40 atoms): 593 to 1,295 s each on 32 vCPUs (AMD EPYC).", "PBEsol levels on a fine mesh in VASP, 2 runs (40 atoms): 680 to 896 s each on 32 vCPUs (AMD EPYC).", "LDA relaxation in VASP (40 atoms): 1,211 s on 32 vCPUs (AMD EPYC).", "LDA forces on displaced atoms in VASP, 3 runs (40 atoms): 648 to 1,220 s each on 32 vCPUs (AMD EPYC, Intel Xeon).", "LDA permittivity and Born charges by perturbation theory in VASP (40 atoms): 1,541 s on 32 vCPUs (AMD EPYC).", "LDA relaxation under constant forces in VASP (40 atoms): 793 s on 32 vCPUs (Intel Xeon).", "LDA levels on a fine mesh in VASP (40 atoms): 856 s on 32 vCPUs (AMD EPYC).", "HSE06 single point in VASP (40 atoms): 1,099 s on 32 vCPUs (Intel Xeon).", "dielectric-dependent hybrid single point in VASP (40 atoms): 1,284 s on 32 vCPUs (AMD EPYC)."]}